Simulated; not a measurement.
{"formula": "NbV6W", "space_group": "Amm2", "property": "electric field gradients and quadrupole couplings", "method": {"name": "r²SCAN", "program": "dft", "known_error": "In our tests on 74 crystals, none a known magnet or with a U, 83 quadrupole couplings lay typically 10% from the measured ones, but small ones can be far off, and in four salts with nearly degenerate d orbitals Fe's Mössbauer splittings were mostly 1.6 to 3 times too large."}, "notes": ["Spin–orbit coupling is left out, which can move the gradients at and beside W. In our tests it moved some heavy elements' by next to nothing, and Bi's in Bi₂Se₃ by over half.", "The gradients are those of the magnetic state, whose order, uneven filling of the orbitals or slight distortion can give a site a gradient or an asymmetry that the structure's symmetry forbids.", "The remaining notes are on the crystal's structure and ground state.", "r²SCAN can give a metal moments that are too large, or that the real one lacks, and can choose the wrong order."], "caution": "Some of these results are doubtful; see the notes after them.", "structure": {"cell": {"a": 4.329, "b": 6.129, "c": 8.616}, "sites": [["Nb", "2a", 0, 0, 0], ["V", "2a", 0, 0, 0.4912], ["V", "2b", 0.5, 0, 0.2523], ["V", "4d", 0, 0.2513, 0.2475], ["V", "4e", 0.5, 0.2462, 0.4947], ["W", "2b", 0.5, 0, 0.7424]], "relaxed_in": "r²SCAN", "starting_structure": "a calculated one from the Alexandria database"}, "values": {"sites": null}, "ground_state": {"method": "r²SCAN", "program": "dft", "energy_above_hull_meV_per_atom": 66, "magnetic_order": "antiferromagnetic"}, "notes_on_the_results": {"notes": ["The gradients are for atoms at rest. Vzz is the tensor's principal value of largest size, in 10²¹ V/m², and η its asymmetry. C_Q is the size of eQVzz/h, for ⁹³Nb, which has spin 9/2 and Q = −320 mb (Stone, IAEA, INDC(NDS)-0833, 2021). A site's number counts its element's sites in the structure's order. None is given as a value, since a gradient at Nb didn't settle.", "The gradient at Nb didn't settle, since its Vzz of about +0.31 changes by 0.13 on a coarser mesh of k-points.", "Vzz at other sites: V1 −0.48, V2 +0.11 (with η = 0.86, so of unsure sign), V3 +1.34 (with η = 0.85, so of unsure sign), V4 −1.55, W −1.75. Vzz at V2 is unsure, since it changes much with the k-points.", "At another element's site that isn't called unsure, a coarser mesh of k-points may change the gradient by up to a quarter, or by 0.04 × 10²¹ V/m² where it is small."]}, "run_times": {"this_property": ["r²SCAN single point with electric field gradients, 2 runs (16 atoms, spin-polarised): 1.8 min (384 k-points) and 3.8 min (864 k-points) on 16 vCPUs (AMD EPYC)."]}}